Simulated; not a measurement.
{"formula": "SbO(AsO4)", "space_group": "C2/c", "property": "spin–orbit splittings at the band edges", "method": {"name": "r²SCAN with spin–orbit coupling", "program": "dft", "known_error": "In our tests on 11 semiconductors with no atom heavier than tellurium, r²SCAN's split-off energies were typically 5% under the measured ones (in Carrier and Wei, arXiv:cond-mat/0403409), while its gaps are usually too narrow, and its spin splittings have had only one test against measurement (Sakano et al., arXiv:1205.3005)."}, "notes": ["The bands, and so the gap, were made self-consistent with spin–orbit coupling, with no atom moved.", "The crystal has an inversion, which with time reversal keeps every level twofold, so no band's spins are split.", "The remaining notes are on the crystal's structure and ground state.", "The gap in r²SCAN is typically 20 to 30% too narrow, by our tests."], "structure": {"cell": {"a": 6.75, "b": 8.569, "c": 7.14, "beta": 114.5}, "sites": [["Sb", "4a", 0, 0, 0], ["As", "4e", 0, 0.3209, 0.25], ["O", "4e", 0, 0.9178, 0.25], ["O", "8f", 0.1112, 0.2089, 0.1239], ["O", "8f", 0.1908, 0.4342, 0.4252]], "relaxed_in": "r²SCAN", "starting_structure": "a calculated one from the Open Quantum Materials Database"}, "values": {"r²SCAN_gap_without_the_coupling_eV": 2.87, "r²SCAN_gap_with_the_coupling_eV": 2.87, "valence_top_at": "Γ", "conduction_bottom_at": "Γ", "valence_spin_splitting_meV": 0, "valence_spin_splitting_coefficient_α_eV_Å": 0, "conduction_spin_splitting_meV": 0, "conduction_spin_splitting_coefficient_α_eV_Å": 0}, "ground_state": {"method": "r²SCAN", "program": "dft", "energy_above_hull_meV_per_atom": 9, "magnetic_order": "none"}, "notes_on_the_results": {"notes": ["Without the coupling, neither edge is a threefold level that lies clear of the other bands, so no split-off energy is given.", "The remaining notes are on the crystal's structure and ground state.", "The crystal lies 9 meV per atom above another structure of this formula, one from the Materials Project in space group P2_12_12_1."]}, "run_times": {"this_property": ["r²SCAN+SOC single point with band energies (14 atoms, 48 k-points, with a search for the band edges over many further k-points): 13 s on 16 vCPUs (AMD EPYC)."]}}